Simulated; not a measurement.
{"formula": "BaNi2F6", "space_group": "P-31m", "property": "band gap", "method": {"name": "HSE06, without phonons or spin–orbit coupling", "program": "dft", "known_error": "In our tests on 44 magnetic insulators of 3d metals, HSE06 missed the measured gap, mostly an edge of absorption, by 0.7 eV on average, and was usually too wide."}, "notes": ["The least direct gap is taken within one spin.", "HSE06's band edges were sought on its k-mesh, at points where the ground state's bands lie at or near their edges, and where its own levels pointed to a narrower gap. So a place that symmetry doesn't fix is usually taken from those bands, and is only rough.", "Excitations within a partly filled d shell can absorb light far below this gap.", "Coordinates of k are in the reciprocal axes of the conventional cell.", "The remaining notes are on the crystal's structure and ground state.", "r²SCAN+U can choose the wrong magnetic order, or give one to a crystal that really has none."], "caution": "The crystal's structure or ground state is in some doubt; see the notes after the results.", "structure": {"cell": {"a": 5.306, "c": 5.609}, "sites": [["Ba", "1a", 0, 0, 0], ["Ni", "2d", "1/3", "2/3", 0.5], ["F", "6k", 0.3744, 0, 0.2998]], "relaxed_in": "r²SCAN+U (U = 2.4 eV on Ni)", "starting_structure": "a calculated one from the Alexandria database"}, "values": {"band_gap_eV": 6.18, "gap_type": "indirect", "valence_top_at": "near k = (0.33, 0.33, 0.37)", "conduction_bottom_at": "L", "least_direct_gap_eV": 6.22, "least_direct_gap_at": "near k = (0.33, 0.33, 0.37)", "sizes_of_the_largest_moments_within_atomic_spheres_μB": {"Ni": 1.76}}, "ground_state": {"method": "r²SCAN+U", "program": "dft", "energy_above_hull_meV_per_atom": 28, "band_gap_eV": 5.08, "magnetic_order": "ferromagnetic", "kind_of_order_is_decided_in_this_method": false}, "notes_on_the_results": {"notes": ["Both edges belong to the minority spin.", "The remaining notes are on the crystal's structure and ground state.", "The magnetic order is undecided, since the lowest states are too close to rank with confidence.", "The gap depends on the order: in r²SCAN+U and on the same k-points, another state, with opposed spins and no net moment, has a gap that is 0.09 eV wider."]}, "run_times": {"this_property": ["HSE06 single point with band energies (9 atoms, 4×4×4 k-mesh, bands at 1 k-point, spin-polarised): 21 s on 16 vCPUs (AMD EPYC)."]}}